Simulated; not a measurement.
{"formula": "NpAl4", "space_group": "Imma", "property": "orbital make-up of the electronic states", "method": {"name": "r²SCAN, with Löwdin's projections of the states", "program": "our DFT code", "known_error": "In our tests on 61 crystals, our DFT code and VASP agreed within 0.05 eV on a centre and 1 point on a share nine times in ten, but another choice of orbitals often changes a share by 10 to 60% of itself, and typically moves a centre by 0.1 eV, or by 0.3 for an early metal's d and 0.7 for a metal's p."}, "notes": ["Our DFT code projects the states on free atoms' orbitals, made orthogonal by Löwdin's method, and our own script averages over energy, so counts and shares are approximate.", "A shell's centre is the mean energy of the middle 80% of its filled states, over all its element's atoms, and its marks are the means around their 10% and 90% points. Its count includes its share of the bonds, so a formally empty shell has one too.", "Energies are from the Fermi level, and states are counted down to −12 eV, or −17 for Np 6d and Al 3p. A shell may have gaps between its marks, so its centre is a mean and needn't be a level. Weight in a distant band can pull a mark far out, and the centre too.", "In reality the 5f states of Np are much changed by spin–orbit coupling and by correlation, which are left out, so their figures are only a rough guide.", "Densities of states are of both spins, and are converged to about 5%, except beside narrow peaks and in dips. Those at the Fermi level are averaged over about 0.1 eV, so beside a steep edge they take in its tail.", "The rest of the states lies in shells that aren't named, such as most elements' outer s, or in no orbital, as between the atoms. Most metals' empty p shells aren't projected on, so their neighbours' counts and shares take in part of that weight.", "The d shell of Np is wide enough to take in part of the neighbours' states, so its weight in the filled states and at the Fermi level can be too high.", "The remaining notes are on the crystal's structure and ground state.", "A partly filled 5f shell has several states in r²SCAN, and a calculation can end in one that is up to 0.1 eV per atom above the lowest, with another gap and another ranking of the magnetic orders. In our tests, r²SCAN's volumes for metals with moments on uranium, plutonium or americium ran from 6% too small to 15% too large.", "The ground state's moments on neptunium are the spins alone, without the orbital moments that spin–orbit coupling brings. The real moments on neptunium, and their order, may be quite different, and in many such metals they vanish.", "DFT can miss strong correlation in the 5f bands of neptunium, so the real states at the Fermi level may be quite different.", "r²SCAN can give a metal moments that are too large, or that the real one lacks, and can choose the wrong order."], "caution": "The crystal's structure or ground state is in some doubt; see the notes after the results.", "values": {"filled_shells": {"Np 6d": {"electrons_per_atom": 3.1, "centre_eV": -2.59, "lower_mark_eV": -5.9, "upper_mark_eV": -0.7}, "Np 5f": {"electrons_per_atom": 4.0, "centre_eV": -1.05, "lower_mark_eV": -1.7, "upper_mark_eV": -0.6}, "Al 3p": {"electrons_per_atom": 1.9, "centre_eV": -3.31, "lower_mark_eV": -7.4, "upper_mark_eV": -0.9}}, "states_at_the_fermi_level_per_eV_per_atom": 0.28, "mean_states_per_eV_per_atom_in_ranges_from_the_fermi_level": {"−1.5 to 0 eV": 0.87, "−0.3 to 0 eV": 0.33, "0 to 0.3 eV": 0.34, "0 to 1.5 eV": 0.75}, "shares_at_the_fermi_level_percent": {"Al 3p": 40, "Np 5f": 27, "Np 6d": 20, "the rest": 13}, "states_at_the_fermi_level_per_eV_per_atom_of_its_element": {"Np 6d": 0.28, "Np 5f": 0.39, "Al 3p": 0.14}}, "structure": {"cell": {"a": 4.4, "b": 6.276, "c": 13.759}, "sites": [["Np", "4e", 0, 0.25, 0.3882], ["Al", "4a", 0, 0, 0], ["Al", "4e", 0, 0.25, 0.6136], ["Al", "8h", 0, 0.0332, 0.8017]], "relaxed_in": "r²SCAN", "starting_structure": "a calculated one from the Materials Project"}, "ground_state": {"method": "r²SCAN", "program": "our DFT code", "energy_above_hull_meV_per_atom": 0, "magnetic_order": "antiferromagnetic"}, "notes_on_the_results": {"notes": ["Within 1.5 eV of the Fermi level the density of states, per eV and atom and averaged over about 0.1 eV, is highest (1.58) at −1.05 eV. It stays above half of that from −1.88 to −0.68 eV, which reaches beyond those 1.5 eV. Within 1.5 eV of the Fermi level it is lowest (0.26) at +0.05 eV.", "The remaining notes are on the crystal's structure and ground state.", "Learned potentials relaxed some other structures of this formula and put them higher, and DFT didn't calculate them, so one may still be lower.", "Against the structure on which the magnetic orders were first compared, the lowest one's relaxation strains the crystal by up to 1.0%.", "Spin–orbit coupling takes the ground state's density of states at the Fermi level from 0.28 to 0.22 per eV per atom."]}, "run_times": {"this_property": ["Our DFT code, r²SCAN single point with density of states (20 atoms, 150 k-points, 990-point k-mesh for the density of states, spin-polarised): 29 min on 16 vCPUs (AMD EPYC)."]}}